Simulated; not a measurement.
{"formula": "KAgTeBr6", "space_group": "P312", "property": "effective masses", "method": {"name": "r²SCAN+rVV10 without spin–orbit coupling or phonons, as the bare bands' conductivity masses, averaged over each edge's carriers at 300 K", "program": "The DFT code and BoltzTraP2 26.3.1", "known_error": "We have no test on bands as narrow as its holes', whose masses depend strongly on the functional, and whose real carriers often hop as small polarons, while in our tests the electrons' masses of 12 semiconductors were 8% off HSE06's."}, "notes": ["A carrier's mass is the harmonic mean over directions.", "The distance to the next band is the least at one k-point, among the states within 0.1 eV of the edge.", "Spin–orbit coupling on its heavy atoms can change the masses markedly.", "Coordinates of k are in the reciprocal axes of the conventional cell.", "The remaining notes are on the crystal's structure and ground state.", "r²SCAN+rVV10 puts Cu's and Ag's filled d levels too high, so such a compound's gap is typically 1 to 2 eV too narrow, and can close.", "With spin–orbit coupling a gap in r²SCAN+rVV10 is usually too narrow, so it needn't be nearer the real one than the gap without."], "values": {"electron_mass_mₑ": 1.4, "electron_masses_by_direction_mₑ": {"in the ab plane": 1.9, "along c": 0.96}, "electron_density_of_states_mass_mₑ": 2.8, "effective_density_of_conduction_states_at_300_K_per_cm3": 1.2e+20, "conduction_bottom_at": "near k = (0.33, 0.33, 0.23)", "distance_to_the_next_conduction_band_eV": 0.08, "hole_mass_mₑ": 4.6, "hole_masses_by_direction_mₑ": {"in the ab plane": 4.5, "along c": 4.9}, "hole_density_of_states_mass_mₑ": 7.6, "effective_density_of_valence_states_at_300_K_per_cm3": 5.3e+20, "valence_top_at": "near k = (0, 0, 0.4)", "distance_to_the_next_valence_band_eV": 0.0}, "structure": {"cell": {"a": 7.235, "c": 6.789}, "sites": [["K", "1a", 0, 0, 0], ["Ag", "1d", "1/3", "2/3", 0.5], ["Te", "1f", "2/3", "1/3", 0.5], ["Br", "6l", 0.3753, 0.0126, 0.7328]], "relaxed_in": "r²SCAN+rVV10", "starting_structure": "a calculated one from the Alexandria database"}, "ground_state": {"method": "r²SCAN+rVV10", "program": "dft", "energy_above_hull_meV_per_atom": 47, "magnetic_order": "none"}, "notes_on_the_results": {"notes": ["The remaining notes are on the crystal's structure and ground state.", "The crystal's relaxation began in space group C2 with 9 atoms in the primitive cell, and ended within 0.03 Å of the higher symmetry of space group P312."]}, "run_times": {"this_property": ["r²SCAN+rVV10 single point with band energies, 5 runs (9 atoms, 32 k-points): from 10 s (bands at 55 k-points) to 21 s (bands at 292 k-points) on 16 vCPUs, summing to 75 s.", "r²SCAN+rVV10 single point with band energies (9 atoms, 32 k-points, bands at 2 k-points): 8 s on 4 vCPUs (AMD EPYC).", "BoltzTraP2, band interpolation and Boltzmann transport (9 atoms, 6 bands, 576 irreducible k-points): 4 s on 4 vCPUs (AMD EPYC).", "Together these used 21 vCPU-minutes."]}}